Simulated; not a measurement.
{"formula": "HfAs8O18", "space_group": "C2/c", "property": "point defect", "of": {"defect": "Hf vacancy"}, "method": {"name": "r²SCAN supercell at one k-point, searched from several starting structures in PBEsol, corrected for its size, and set against HSE06's band edges", "program": "VASP 6.6.1, with our DFT code for the band edges and the permittivity, and pydefect 0.10.1 for the correction"}, "notes": ["Charges from +4 to −4 were calculated, in a supercell of 108 atoms whose images lie 9.3 Å apart. There, at one mean-value k-point, away from Γ, VASP relaxed 27 defect structures with PBEsol, and then, with r²SCAN, the best at each charge that the defect held. A relaxation stops, often at its first step in the second functional, once it is predicted to gain under 4 meV more in the first or 8 meV in the second, and that gain is counted. One that runs out of steps may have up to 50 meV left. The size correction (after Kumagai and Oba) uses a static permittivity of 8.6 to 10.4 by axis.", "Only the nearest neighbours are listed, so longer bonds may be left out.", "The remaining notes are on the crystal's structure and ground state.", "The gap in r²SCAN is typically 20 to 30% too narrow, by our tests."], "caution": "Some of these results are doubtful; see the notes after them.", "structure": {"cell": {"a": 17.928, "b": 4.88, "c": 17.132, "beta": 98.29}, "sites": [["Hf", "4e", 0, 0.2089, 0.25], ["As", "8f", 0.0029, 0.284, 0.6007], ["As", "8f", 0.125, 0.3014, 0.4823], ["As", "8f", 0.1425, 0.2919, 0.7741], ["As", "8f", 0.1953, 0.3327, 0.1364], ["O", "8f", 0.0355, 0.0245, 0.8559], ["O", "8f", 0.0458, 0.4593, 0.1542], ["O", "8f", 0.0672, 0.1385, 0.5476], ["O", "8f", 0.0687, 0.3878, 0.9718], ["O", "8f", 0.0898, 0.4639, 0.3072], ["O", "8f", 0.0984, 0.0259, 0.7276], ["O", "8f", 0.1955, 0.4354, 0.5558], ["O", "8f", 0.2021, 0.1931, 0.8572], ["O", "8f", 0.206, 0.4108, 0.7153]], "relaxed_in": "r²SCAN", "starting_structure": "a guess, made by putting other elements into another crystal's structure, and relaxing or resizing it with learned potentials"}, "values": {"stable_charges": null, "transition_levels": null, "formation_energy_with_fermi_level_at_valence_band_top_eV": null, "formation_energy_with_fermi_level_in_mid_gap_eV": null}, "ground_state": {"method": "r²SCAN", "program": "our DFT code", "energy_above_hull_meV_per_atom": 0, "magnetic_order": "none"}, "notes_on_the_results": {"notes": ["The band edges are HSE06's, by our DFT code, 5.1 eV apart. Aligned by the mean electrostatic potential, HSE06's valence-band top lies 0.56 eV below r²SCAN's, and its conduction-band bottom 0.51 eV above r²SCAN's, whose gap is 4.08 eV with the supercell's settings. These values leave out spin–orbit coupling, which hardly changes the ground state's gap. Unless it is said below, a deep level stays put while those edges move, so its depth changes by that edge's shift.", "The defect's levels aren't settled, since at a charge of +4 the whole cell rearranged. Started from the same rearrangement, the perfect supercell gains nothing that matters in PBEsol, so the rearrangement is the defect's own, and reaches too far for this cell.", "The study goes on without counting those runs of the defect, so none of the numbers below is settled. That leaves no calculated state at a charge of +4, though one there may be stable. It may lie far lower, so any formation energy below may be far too high, and any charge beyond those that were calculated is a guess. As the Fermi level rises through the gap, the defect's charge goes from +3 to +2, then 0, then −2, then −4. (+3/+2) lies 0.73 eV above the valence-band top and 4.41 eV below the conduction-band bottom. (+2/0) lies 1.21 eV above the valence-band top and 3.93 eV below the conduction-band bottom. It takes more than one electron at once (negative U), and there the charge +1 lies 0.20 eV higher. (0/−2) lies 1.50 eV above the valence-band top and 3.65 eV below the conduction-band bottom. It takes more than one electron at once (negative U), and there the charge −1 lies 0.12 eV higher. (−2/−4) lies 2.64 eV above the valence-band top and 2.51 eV below the conduction-band bottom. It takes more than one electron at once (negative U), and there the charge −3 lies 0.44 eV higher.", "At a charge of 0, one O atom nearby moves 1.4 Å, and then has 2 As at 1.75 Å, while 17 other O atoms move 0.7 to 1.3 Å, and 12 atoms have between them formed 7 As–O bonds of 1.75 to 2.15 Å and 1 As–As bond of 2.76 Å. At a charge of +2, one O atom nearby moves 1.7 Å towards the site, and then has 1 As at 1.64 Å, while 15 other O atoms move 0.9 to 1.7 Å, and 17 atoms have between them formed 10 As–O bonds of 1.75 to 2.11 Å and 1 As–As bond of 2.73 Å. At a charge of −2, one O atom nearby moves 1.5 Å, and then has 1 As at 1.63 Å, while 3 other O atoms move 0.8 to 1.4 Å, and 11 atoms have between them formed 6 As–O bonds of 1.77 to 2.01 Å and 1 As–As bond of 2.80 Å. At a charge of +3, with one unpaired electron and 75% of the atoms' spin on two O and one As, one O atom nearby moves 1.8 Å towards the site, and then has 1 As at 1.64 Å, while 14 other O atoms move 1.0 to 1.7 Å, and 19 atoms have between them formed 11 As–O bonds of 1.75 to 2.17 Å and 1 As–As bond of 2.74 Å. At a charge of −4, its 8 nearest O (at first 2.16 to 2.29 Å away) move by up to 0.3 Å outwards, and 18 atoms have between them formed 9 As–O bonds of 1.96 to 2.16 Å.", "Formation energy, not settled: 3.92 eV with the Fermi level in mid-gap (2.93 eV at the valence-band top and −6.23 eV at the conduction-band bottom), under the conditions of growth that favour the defect most, with a chemical potential, counted from the element at 0 K, of −10.06 eV for Hf, in equilibrium with O₂ gas at 1000 K and 1 bar and solid AsO₂ from the Materials Project. Under the conditions that favour it least, it costs 0.08 eV more. Where the energy is below zero, the defect would form until it had moved the Fermi level.", "At a charge of −3 the defect can capture an electron from the conduction-band bottom, which frees 2.94 eV. Its luminescence isn't settled, since its levels aren't, so these numbers are only for information. The atoms then move, by 17.1 amu^½ Å in mass-weighted distance, and give 1.59 eV to phonons, so the emission peaks at 1.35 eV. Of that relaxation, 0.88 eV is the correction for the cell's size, mostly for the ions' polarisation beyond it. The motion and its forces are only those within the cell. By the forces that set off that motion, the phonons' mean energy is 81 meV, and so the Huang–Rhys factor is 20. That makes the band 0.84 eV wide at half its height in the cold, and 0.88 eV at 300 K. The two states' parabolas cross 0.29 eV up, which is the classical barrier to capture without light. Any error in HSE06's gap passes into these energies. This capture is at the level (−3/−4), 2.20 eV above the valence-band top and 2.94 eV below the conduction-band bottom. That isn't among the levels above, since the state at a charge of −3 misses being stable by 0.44 eV where it comes nearest. In that state, with one unpaired electron and 57% of the atoms' spin on one As and two O, its 8 nearest O (at first 2.16 to 2.29 Å away) move by 0.1 to 0.4 Å outwards, and 8 atoms have between them formed 4 As–O bonds of 1.92 to 2.06 Å.", "At a charge of +4 at least one starting structure didn't settle, or rearranged the whole cell, and is left out.", "These further numbers aren't settled. A state at a charge of +4 isn't counted, since the whole cell rearranged. If it is counted, then by r²SCAN's own states, at +4, +3, +2, +1, 0, −1, −2, −3 and −4, (+4/0) lies 1.28 eV above the valence-band top."], "on_the_method": {"known_error": "This sort of defect wasn't checked systematically, but donors' levels deeper than 0.1 eV were 0.4 eV from measured ones on average, and anion vacancies' 0.6 eV; formation energies were 0.5 eV off for Schottky and Frenkel pairs, nearly all in halides, and a like calculation of neutral oxygen vacancies was 0.8 eV off."}}, "run_times": {"this_property": ["Our DFT code, HSE06 single point with band energies (54 atoms, 15 k-points, bands at 5 k-points): 4.8 min on 32 vCPUs (AMD EPYC).", "Our DFT code, r²SCAN single point with band energies (54 atoms, 36 k-points, bands at 4 k-points): 12 s on 16 vCPUs (AMD EPYC).", "Our DFT code, r²SCAN DFPT Γ-point phonons, permittivity and Born charges with their ground state (54 atoms, 15 k-points, further k-points of its own for the field's response): 7.5 min on 16 vCPUs (Intel Xeon).", "pydefect, finite-size charge corrections, 36 runs: 2 to 4 s each on 4 vCPUs, summing to 1.7 min.", "Its runs, timed or not, include those on the perfect crystal, and any on an element, but not those behind its hull of competing phases."]}}